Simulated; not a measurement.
{"formula": "In2CrPuO8", "space_group": "Cmmm", "property": "refractive index and optical absorption", "method": {"name": "r²SCAN by independent particles, moved to HSE06's gap, without excitons, local fields, phonons or spin–orbit coupling", "program": "dft", "known_error": "We have no test on magnets, and in our tests on 54 other crystals with direct gaps over 1.2 eV, it missed the refractive index measured below the gap by 3% on average."}, "notes": ["Spin–orbit coupling, which is left out, splits a partly filled f shell, and may change the gap and this spectrum markedly.", "HSE06 can hold up moments and open a false gap in a compound that is really a metal, as many with one d electron or a mixed valence are.", "The onsets share the error of HSE06's gap. We have no test on such magnets, and in our tests on four magnetic dioxides of actinides HSE06 missed the measured gap by 0.3 eV on average.", "The remaining notes are on the crystal's structure and ground state.", "A partly filled 5f shell has several states in r²SCAN, and a calculation can end in one that is up to 0.1 eV per atom above the lowest, with another gap and another ranking of the magnetic orders.", "r²SCAN puts the filled 5f levels of plutonium too high and the empty ones too low, so the real gap may be much wider than r²SCAN's, as it was by 1.5 to 2 eV in our tests of three dioxides.", "r²SCAN can choose the wrong magnetic order, or give one to a crystal that really has none."], "caution": "Some of these results are doubtful; see the notes after them.", "values": {"refractive_index_at_long_wavelengths": 2.43, "electronic_permittivity": 5.9, "refractive_index_at_589_nm": 2.7, "refractive_index_at_589_nm_by_polarisation": {"along a": 2.79, "along b": 2.21, "along c": 3.03}, "birefringence_at_long_wavelengths": 0.503, "birefringence_at_589_nm": 0.827, "abbe_number": null, "onset_of_direct_absorption_at_1_per_μm_eV": 2.01, "onset_above_band_gap_eV": 0.3, "onset_of_direct_absorption_at_10_per_μm_eV": 2.98, "direct_absorption_at_589_nm_per_μm": 2.1, "efficiency_of_an_ideal_solar_cell_0.5_μm_thick_by_direct_absorption_percent": 17.1}, "structure": {"cell": {"a": 6.696, "b": 6.876, "c": 6.418}, "sites": [["In", "4k", 0, 0, 0.2372], ["Cr", "2b", 0.5, 0, 0], ["Pu", "2c", 0.5, 0, 0.5], ["O", "4g", 0.223, 0, 0], ["O", "4h", 0.1969, 0, 0.5], ["O", "8n", 0, 0.3183, 0.2363]], "relaxed_in": "r²SCAN", "starting_structure": "a calculated one from the Alexandria database"}, "ground_state": {"method": "r²SCAN", "program": "dft", "energy_above_hull_meV_per_atom": 116, "magnetic_order": "ferromagnetic"}, "notes_on_the_results": {"notes": ["Every transition is moved up by 1.57 eV, which makes the least direct gap 1.99 eV, as in HSE06. The band gap in HSE06 is 1.71 eV, and without phonons nothing is absorbed between the two.", "The transition across r²SCAN's least direct gap, at Γ, is weak: its Kane energy 2|p|²/m is 0.02 eV, as a mean over polarisations (0.00 along a, 0.05 along b and 0.00 along c). No transition at that point up to 3.0 eV higher has a mean Kane energy of 1 eV.", "Some polarisation reaches 1 per μm at 1.99 eV, and at 2.14 eV all of them do, a spread of 0.15 eV. By axis, it is first reached at 2.14 eV along a, 1.99 eV along b and 2.05 eV along c.", "Up to 9 eV, the mean ε₂, smoothed by 0.1 eV, has peaks of 11 at 3.3 eV and 5.8 at 6.4 eV.", "Light of 589 nm lies above the direct gap, so the index there is the real part of a complex one, which we haven't tested and which can change fast with the wavelength. The mean index rises by 0.1961 from 656 to 486 nm, for an Abbe number of 8.7, which doesn't count, since the crystal absorbs at or near those wavelengths.", "Sunlight (AM1.5G) offers 22.2 mA/cm² above the band gap of 1.71 eV, of which a film 500 nm thick on a mirror, with no reflection at its front, absorbs 13.3 by direct transitions. With only the radiative loss of a perfect absorber with that gap, a film's efficiency would be 17.1%. That is as uncertain as the absorption near the edge.", "The shift exceeds the gap that it corrects, so the strength of the absorption near the edge is uncertain. Where that absorption is strong, the index is uncertain too, even at long wavelengths. In a magnet one shift for all transitions is crude, and those within an ion's own shell, which colour many such crystals, are missing. With Pu, spin–orbit coupling could lower the edge by anything from almost nothing to about 1.2 eV, and no value from this spectrum is corrected for that. If p, d or f levels of Pu form a band edge, spin–orbit coupling mixes them, which can brighten a weak or forbidden transition, though not one that parity forbids, and can shrink the spread between polarisations. r²SCAN misplaces the f levels of Pu, so the transitions from or to them are unreliable.", "The remaining notes are on the crystal's structure and ground state.", "The ground state's moments on plutonium are the spins alone, without the orbital moments that spin–orbit coupling brings. The real moments on plutonium, and their order, may be quite different, or they may vanish."]}, "run_times": {"this_property": ["HSE06 single point with band energies, 2 runs (12 atoms, 54 k-points, bands at 5 k-points, spin-polarised): 2.8 to 8.9 min each on 16 vCPUs (Intel Xeon).", "PBEsol+U single point, 8 runs (12 atoms, 3×3×3 k-mesh, spin-polarised): 9 to 57 s each on 4 vCPUs (Intel Xeon), summing to 2.5 min.", "PBEsol+U search for the lowest filling of the orbitals (12 atoms, 3×3×3 k-mesh, spin-polarised, light settings): 2.0 min on 4 vCPUs (Intel Xeon).", "r²SCAN single point with independent-particle optics, 2 runs (12 atoms, 256 k-points, spin-polarised): 87 s (1 k-point for the optics, 32 empty bands) and 9.2 min (51 empty bands, k·p interpolation between the k-points) on 4 vCPUs (Intel Xeon).", "Together these used 4.1 vCPU-hours."]}}